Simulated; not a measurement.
{"formula": "PtAuBi", "space_group": "F-43m", "property": "orbital make-up of the electronic states", "method": {"name": "r²SCAN, with Löwdin's projections of the states", "program": "our DFT code", "known_error": "In our tests on 61 crystals, our DFT code and VASP agreed within 0.05 eV on a centre and 1 point on a share nine times in ten, but another choice of orbitals often changes a share by 10 to 60% of itself, and typically moves a centre by 0.1 eV, or by 0.3 for an early metal's d and 0.7 for a metal's p."}, "notes": ["Our DFT code projects the states on free atoms' orbitals, made orthogonal by Löwdin's method, and our own script averages over energy, so counts and shares are approximate.", "A shell's centre is the mean energy of the middle 80% of its filled states, over all its element's atoms, and its marks are the means around their 10% and 90% points. Its count includes its share of the bonds, so a formally empty shell has one too.", "Energies are from the Fermi level, and states are counted down to −12 eV, or −17 for Bi 6s and Bi 6p. A shell may have gaps between its marks, so its centre is a mean and needn't be a level. Weight in a distant band can pull a mark far out, and the centre too.", "Densities of states are of both spins, and are converged to about 5%, except beside narrow peaks and in dips. Those at the Fermi level are averaged over about 0.1 eV, so beside a steep edge they take in its tail.", "The rest of the states lies in shells that aren't named, such as most elements' outer s, or in no orbital, as between the atoms. Most metals' empty p shells aren't projected on, so their neighbours' counts and shares take in part of that weight.", "These states are calculated without spin–orbit coupling, which would split Au 5d, Bi 6p and Pt 5d."], "structure": {"cell": {"a": 6.473}, "sites": [["Pt", "4a", 0, 0, 0], ["Au", "4c", 0.25, 0.25, 0.25], ["Bi", "4d", 0.75, 0.75, 0.75]], "relaxed_in": "r²SCAN", "starting_structure": "a calculated one from the Alexandria database"}, "values": {"filled_shells": {"Pt 5d": {"electrons_per_atom": 9.1, "centre_eV": -3.16, "lower_mark_eV": -5.2, "upper_mark_eV": -1.3}, "Au 5d": {"electrons_per_atom": 9.7, "centre_eV": -4.06, "lower_mark_eV": -5.3, "upper_mark_eV": -2.0}, "Bi 6s": {"electrons_per_atom": 1.9, "centre_eV": -11.08, "lower_mark_eV": -12.1, "upper_mark_eV": -3.4}, "Bi 6p": {"electrons_per_atom": 3.1, "centre_eV": -3.86, "lower_mark_eV": -6.3, "upper_mark_eV": -0.7}}, "states_at_the_fermi_level_per_eV_per_atom": 0.38, "mean_states_per_eV_per_atom_in_ranges_from_the_fermi_level": {"−1.5 to 0 eV": 0.61, "−0.3 to 0 eV": 0.39, "0 to 0.3 eV": 0.37, "0 to 1.5 eV": 0.35}, "shares_at_the_fermi_level_percent": {"Bi 6p": 42, "Pt 5d": 27, "Au 5d": 10, "Bi 6s": 3, "the rest": 19}, "states_at_the_fermi_level_per_eV_per_atom_of_its_element": {"Pt 5d": 0.3, "Au 5d": 0.12, "Bi 6s": 0.029, "Bi 6p": 0.47}}, "ground_state": {"method": "r²SCAN", "program": "our DFT code", "energy_above_hull_meV_per_atom": 96, "magnetic_order": "none"}, "notes_on_the_results": {"notes": ["Within 1.5 eV of the Fermi level the density of states, per eV and atom and averaged over about 0.1 eV, is highest (0.86) at −0.90 eV. Within 1.5 eV of the Fermi level it is lowest (0.33) at +0.70 eV."]}, "run_times": {"this_property": ["Our DFT code, r²SCAN single point with density of states (3 atoms, 10×10×10 k-mesh, 18×18×18 k-mesh for the density of states): 22 s on 4 vCPUs (Intel Xeon)."]}}